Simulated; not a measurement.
{"formula": "Fe4CoSi", "space_group": "P4/mmm", "property": "optical response and colour of a metal", "method": {"name": "r²SCAN", "program": "dft", "known_error": "In our tests on 21 metals, its reflectance near 633 nm missed the measured one by 4 percentage points in the median, but by 19 to 28 in copper, TiN and AuAl₂, and in an earlier test by 38 in VN."}, "notes": ["The spectrum is that of independent particles, without local fields or spin–orbit coupling. The free electrons' damping isn't calculated, but taken as 0.1 eV. The transitions between bands are smeared by 0.1 eV, and their lifetimes, which would smooth peaks and dips, are left out.", "A reflectance is a flat surface's at normal incidence, and the colour is that of its mirror reflection in daylight. They and ε are means over polarisations. The film is free-standing and has that mean ε, and the sunlight is AM1.5G. The sphere is far smaller than the wavelength, and a value for a range is a mean over photon energy. The dip is the lowest clear local minimum from 390 to 750 nm, and its place is only rough.", "These are the figures of the magnetic order that is given, and can change much with that order. The plasma energy and colour can be far off if the moments are false.", "The lowest plasmon is taken as the first energy at which ε₁ rises through zero with an ε₂ under 2, or under 5 if that zero is sharp. The strongest peak of energy loss can lie far higher. Over 8 eV ε₁ often grazes zero, so the plasmon can be many eV wide, and another zero could have counted. Its energy hasn't been tested against measurement.", "The remaining notes are on the crystal's structure and ground state.", "r²SCAN puts the magnetic metals Cr, Fe and Co too low in energy beside many of their compounds, so one that has been made can seem unstable, most of all where that element is among its competing phases.", "r²SCAN can give a metal moments that are too large, or that the real one lacks, and can choose the wrong order."], "caution": "The crystal's structure or ground state is in some doubt; see the notes after the results.", "values": {"unscreened_plasma_energy_of_free_electrons_eV": 3.53, "least_unscreened_plasma_energy_over_polarisations_eV": 0.98, "polarisation_of_plasmon_and_onset": "across c", "lowest_plasmon_eV": 18.53, "interband_onset_eV": null, "reflectance_percent": {"450 nm": 50, "550 nm": 60, "633 nm": 60, "650 nm": 59}, "permittivity_at_633_nm": {"ε1": -0.17, "ε2": 30}, "dip_in_reflectance": {"wavelength_nm": 450, "reflectance_percent": 50}, "interband_ε2": {"0.5 eV": 55, "0.75 eV": 44, "1 eV": 39, "1.25 eV": 38, "1.5 eV": 34, "2 eV": 29, "3 eV": 17, "5 eV": 6.3}, "plasmonic_quality_−ε1/ε2_at_633_nm": 0.01, "colour_CIELAB": {"L*": 81, "a*": -1, "b*": 8, "C*": 8}, "sunlight_absorbed_by_an_opaque_piece_percent": 40, "daylight_through_a_10_nm_film_percent": 18, "width_of_hyperbolic_range_eV": 0.0, "absorption_of_a_small_sphere_in_water_um2_per_um3": {"400 to 700 nm": 13, "700 to 1350 nm": 3.9}, "mean_interband_ε2_from_800_to_2500_nm": 41}, "structure": {"cell": {"a": 2.846, "c": 8.261}, "sites": [["Fe", "2g", 0, 0, 0.3391], ["Fe", "2h", 0.5, 0.5, 0.1703], ["Co", "1a", 0, 0, 0], ["Si", "1d", 0.5, 0.5, 0.5]], "relaxed_in": "r²SCAN", "starting_structure": "a calculated one from the Alexandria database"}, "ground_state": {"method": "r²SCAN", "program": "dft", "energy_above_hull_meV_per_atom": 69, "magnetic_order": "antiferromagnetic"}, "notes_on_the_results": {"notes": ["The free electrons' plasma energy is 3.53 eV (4.3 across c and 1.0 along c). The plasmon is given for light polarised across c, where the crystal conducts best. That polarisation's ε₁ first rises through zero at 0.96 eV, but with an ε₂ of 38 that is too damped to count as a plasmon. The lowest zero that is sharp, or has little loss, is the plasmon at 18.53 eV.", "Up to 8 eV, the mean ε₂ of the transitions between bands has a local peak of 7.4 at 7.5 eV. For light polarised across c, the ε₂ of the transitions between bands is already over 1 at 0.3 eV, the lowest energy that is looked at, so no onset is given. A clear window, in which it stays under 1 just above the plasmon, is looked for only where the plasmon lies under 5 eV.", "At 633 nm, by axis, ε is 0.90 + 27i across c and −2.3 + 38i along c. Depending on the polarisation, it reflects 58% across c and 64% along c, a contrast of 7 points by the unrounded values.", "The absorption of a small sphere of it in water has no strong, clear peak between 0.5 and 5 eV, but rises to 84 μm² per μm³ by 5 eV. The sphere's plasmon needs ε₁ near −3.5 and a small ε₂.", "From 0.3 eV, the lowest energy that is looked at, to 0.96 eV, ε₁ is negative for one polarisation and positive for another, and that is the widest of several such stretches. But to count as hyperbolic it has to be larger in size than ε₂ in both, and no such range is 0.05 eV wide. Within that stretch it comes nearest at 0.30 eV, where ε is −145 + 145i across c and 77 + 61i along c.", "The remaining notes are on the crystal's structure and ground state.", "Against the structure on which the magnetic orders were first compared, the lowest one's relaxation strains the crystal by up to 2.4%."]}, "run_times": {"this_property": ["r²SCAN single point with independent-particle optics (12 atoms, 676 k-points, 95 empty bands, spin-polarised): 36 min on 16 vCPUs (AMD EPYC)."]}}